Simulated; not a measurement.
{"formula": "PbTaF7", "space_group": "P2_1/m", "property": "spin–orbit splittings at the band edges", "method": {"name": "r²SCAN with spin–orbit coupling", "program": "dft", "known_error": "In our tests on 11 semiconductors with no atom heavier than tellurium, r²SCAN's split-off energies were typically 5% under the measured ones (in Carrier and Wei, arXiv:cond-mat/0403409), while its gaps are usually too narrow, and its spin splittings have had only one test against measurement (Sakano et al., arXiv:1205.3005)."}, "notes": ["The bands, and so the gap, were made self-consistent with spin–orbit coupling, with no atom moved.", "The crystal has an inversion, which with time reversal keeps every level twofold, so no band's spins are split.", "Coordinates of k are in the reciprocal axes of the conventional cell.", "The remaining notes are on the crystal's structure and ground state.", "The gap of a halide in r²SCAN is typically 25 to 35% too narrow, by our tests.", "With spin–orbit coupling a gap in r²SCAN is usually too narrow, so it needn't be nearer the real one than the gap without."], "structure": {"cell": {"a": 4.9, "b": 7.32, "c": 6.79, "beta": 93.92}, "sites": [["Pb", "2e", 0.0147, 0.25, 0.3187], ["Ta", "2e", 0.4639, 0.25, 0.7841], ["F", "2e", 0.1614, 0.25, 0.9488], ["F", "2e", 0.5937, 0.25, 0.5118], ["F", "2e", 0.6381, 0.25, 0.0543], ["F", "4f", 0.1969, 0.0774, 0.6403], ["F", "4f", 0.3264, 0.5303, 0.2097]], "relaxed_in": "r²SCAN", "starting_structure": "a calculated one from the Materials Project"}, "values": {"r²SCAN_gap_without_the_coupling_eV": 5.67, "r²SCAN_gap_with_the_coupling_eV": 5.27, "valence_top_at": "near k = (0, 0.17, 0.5)", "conduction_bottom_at": "zone-boundary point k = (0.5, 0, −0.5)", "valence_spin_splitting_meV": 0, "valence_spin_splitting_coefficient_α_eV_Å": 0, "conduction_spin_splitting_meV": 0, "conduction_spin_splitting_coefficient_α_eV_Å": 0}, "ground_state": {"method": "r²SCAN", "program": "dft", "energy_above_hull_meV_per_atom": 0, "magnetic_order": "none"}, "notes_on_the_results": {"notes": ["Without the coupling, the conduction edge at the zone-boundary point k = (0.5, 0, −0.5) has three levels within 181 meV. With it, the second pair of levels there lies 449 meV higher than the first, and the third 499 meV higher. The closest fit to one threefold level has a split-off energy of 449 meV. That doesn't count as a value, since without the coupling another level lies only 77 meV beyond them, and may be among those pairs.", "Without the coupling, the valence edge isn't a threefold level that lies clear of the other bands, so it gets no split-off energy."]}, "run_times": {"this_property": ["r²SCAN+SOC single point with band energies (18 atoms, 40 k-points, with a search for the band edges over many further k-points): 16 s on 16 vCPUs (AMD EPYC)."]}}